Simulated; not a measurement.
{"series": "CF3C(O)2CC(CF3)O* → CF3C(O)CC(CF3)O* + O*, on the clean faces of conductors", "what_changes": "the face", "about": "These values are gathered from the members' own records, and the series may have further members that aren't given here. A pair of members is compared in the methods that have both. The methods disagree on it if two put it in opposite orders, each by more than any stated margin, and it's otherwise too close to tell if one is within that margin. Signs are counted likewise. A percentage is null where the mean size is within the margin. Agreement between methods doesn't show that they're right.", "quantities": [{"quantity": "the reaction's energy, in eV", "methods_and_checks": ["Plane-wave PAW DFT. rev-vdW-DF2 made the structures and vibrations, from starts that learned potentials proposed, and r²SCAN+rVV10, optB88-vdW and RPBE are single points on those structures. optB88-vdW is close kin to rev-vdW-DF2, so their agreement shows little, and RPBE has no dispersion, so it binds large fragments too weakly. A star marks what is adsorbed. Each fragment is alone in its cell on a clean face, where a film that grows is crowded and rough. Energies are electronic, with no zero-point energy unless they say so. Against 9 binding energies of H, O and small molecules on Ru, Rh and Ir, derived from measurements, the mean absolute error was 0.33 eV (29% of the mean size) in rev-vdW-DF2, 0.49 (43%) in r²SCAN+rVV10, 0.33 (29%) in optB88-vdW and 0.29 (25%) in RPBE. In rev-vdW-DF2, all of them were too strong. RPBE's error is mostly that of NH₃ and two alkanes, which it binds too weakly or not at all. In rev-vdW-DF2, 7 differences between them of over 0.2 eV (0.61 on average) were 25% off, and 100% had the right sign. So rev-vdW-DF2 missed our pass mark (0.2 eV and 25%, with differences under 50% off and 85% right in sign). Trends between faces are barely tested. No measured case had a halogen, a precursor or a large ligand, or was on Mo or a compound."], "members": [{"member": "Ir(100)", "rev-vdW-DF2": -0.58, "r²SCAN+rVV10": -0.61, "optB88-vdW": -0.57, "RPBE": -0.59}, {"member": "Rh(100)", "rev-vdW-DF2": -0.87, "r²SCAN+rVV10": -0.95, "optB88-vdW": -0.85, "RPBE": -0.8}, {"member": "Rh(211)", "rev-vdW-DF2": -0.66, "r²SCAN+rVV10": -0.63, "optB88-vdW": -0.6, "RPBE": -0.67}], "agreement": {"margin": 0.05, "all methods but RPBE": {"on_each_member's_sign": {"agree": 3, "disagree": 0}, "on_each_pair's_order": {"agree": 2, "disagree": 0, "too_close_to_tell": 1}}, "all methods": {"on_each_member's_sign": {"agree": 3, "disagree": 0}, "on_each_pair's_order": {"agree": 2, "disagree": 0, "too_close_to_tell": 1}}, "r²SCAN+rVV10 against rev-vdW-DF2": {"on_each_member's_sign": {"agree": 3, "disagree": 0}, "on_each_pair's_order": {"agree": 2, "disagree": 0, "too_close_to_tell": 1}, "mean_difference": -0.0267, "mean_absolute_difference_as_percent_of_the_mean_size": 6.6, "mean_absolute_difference_in_changes_between_members_as_percent_of_their_mean_size": 37.9}, "optB88-vdW against rev-vdW-DF2": {"on_each_member's_sign": {"agree": 3, "disagree": 0}, "on_each_pair's_order": {"agree": 2, "disagree": 0, "too_close_to_tell": 1}, "mean_difference": 0.03, "mean_absolute_difference_as_percent_of_the_mean_size": 4.3, "mean_absolute_difference_in_changes_between_members_as_percent_of_their_mean_size": 17.2}, "RPBE against rev-vdW-DF2": {"on_each_member's_sign": {"agree": 3, "disagree": 0}, "on_each_pair's_order": {"agree": 3, "disagree": 0}, "mean_difference": 0.0167, "mean_absolute_difference_as_percent_of_the_mean_size": 4.3, "mean_absolute_difference_in_changes_between_members_as_percent_of_their_mean_size": 27.6}}}, {"quantity": "the barrier, as the rise from the reactants to the highest of them, the top and the products, in eV", "methods_and_checks": ["Plane-wave PAW DFT. rev-vdW-DF2 made the structures and vibrations, from starts that learned potentials proposed, and r²SCAN+rVV10, optB88-vdW and RPBE are single points on those structures. optB88-vdW is close kin to rev-vdW-DF2, so their agreement shows little, and RPBE has no dispersion, so it binds large fragments too weakly. A star marks what is adsorbed. Each fragment is alone in its cell on a clean face, where a film that grows is crowded and rough. Energies are electronic, with no zero-point energy unless they say so. Against 15 barriers of small molecules on Ru, Rh, Ir and NiAl, derived from measurements (three are those of functionals that match molecular beams, one of them RPBE), the mean absolute error was 0.41 eV (46% of the mean size) in rev-vdW-DF2, 0.50 (55%) in r²SCAN+rVV10, 0.35 (39%) in optB88-vdW and 0.16 (18%) in RPBE. On average rev-vdW-DF2 put the 7 from the gas 0.56 eV (77%) too low, the 5 splittings on the surface 0.29 eV (31%) too low and the 3 recombinations 0.28 eV (22%) too high. In rev-vdW-DF2, 29 differences between them of over 0.2 eV (0.87 on average) were 58% off, and 86% had the right sign. So rev-vdW-DF2 missed our pass mark (0.2 eV and 25%, with differences under 50% off and 85% right in sign). RPBE met it. Trends between faces are barely tested. No measured case had a halogen, a precursor or a large ligand, or was on Mo or a silicide."], "members": [{"member": "Ir(100)", "rev-vdW-DF2": 0.26, "r²SCAN+rVV10": 0.32, "optB88-vdW": 0.21, "RPBE": 0.21}, {"member": "Rh(100)", "rev-vdW-DF2": 0.2, "r²SCAN+rVV10": 0.27, "optB88-vdW": 0.16, "RPBE": 0.17}, {"member": "Rh(211)", "rev-vdW-DF2": 0.37, "r²SCAN+rVV10": 0.49, "optB88-vdW": 0.4, "RPBE": 0.29}], "agreement": {"margin": 0.05, "all methods but RPBE": {"on_each_member's_sign": {"agree": 3, "disagree": 0}, "on_each_pair's_order": {"agree": 2, "disagree": 0, "too_close_to_tell": 1}}, "all methods": {"on_each_member's_sign": {"agree": 3, "disagree": 0}, "on_each_pair's_order": {"agree": 2, "disagree": 0, "too_close_to_tell": 1}}, "r²SCAN+rVV10 against rev-vdW-DF2": {"on_each_member's_sign": {"agree": 3, "disagree": 0}, "on_each_pair's_order": {"agree": 2, "disagree": 0, "too_close_to_tell": 1}, "mean_difference": 0.0833, "mean_absolute_difference_as_percent_of_the_mean_size": 30.1, "mean_absolute_difference_in_changes_between_members_as_percent_of_their_mean_size": 35.3}, "optB88-vdW against rev-vdW-DF2": {"on_each_member's_sign": {"agree": 3, "disagree": 0}, "on_each_pair's_order": {"agree": 2, "disagree": 0, "too_close_to_tell": 1}, "mean_difference": -0.02, "mean_absolute_difference_as_percent_of_the_mean_size": 14.5, "mean_absolute_difference_in_changes_between_members_as_percent_of_their_mean_size": 47.1}, "RPBE against rev-vdW-DF2": {"on_each_member's_sign": {"agree": 3, "disagree": 0}, "on_each_pair's_order": {"agree": 2, "disagree": 0, "too_close_to_tell": 1}, "mean_difference": -0.0533, "mean_absolute_difference_as_percent_of_the_mean_size": 19.3, "mean_absolute_difference_in_changes_between_members_as_percent_of_their_mean_size": 29.4}}}]}